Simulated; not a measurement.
{"formula": "MoCoB", "space_group": "Pnma", "property": "surface energy and work function", "of": {"face": "(1 0 0)", "terminations": ["Mo, with Mo at 0.31 Å beneath it as cut", "Co, with B at 0.48 Å beneath it as cut"]}, "method": {"name": "r²SCAN on a slab", "program": "dft", "known_error": "In our r²SCAN tests, work functions were 0.2 eV too low on average and up to 0.7 (37 faces of 16 crystals), and five elements' mean surface energies within 21% of measurement; compounds' are untested."}, "notes": ["The slab has no spin, so any moment that Co would take up at the face is left out.", "The surface stress is rough: in our test on one face of a metal, it went from 0.8 to 1.9 N/m with the mesh and the thickness.", "The cut breaks 28.4 Mo–Co (2.58 to 2.67 Å), 23.6 Mo–B (2.37 to 2.41 Å), 9.5 Co–B (2.16 Å), 9.5 Co–Co (2.42 Å) and 9.5 Mo–Mo (3.02 Å) bonds per nm², for the two new faces together.", "The slab's two sides differ, so its energy and stress are their means, and any pair of numbers is in the order of the terminations.", "The slab is bare and stoichiometric. A learned potential (PET-OMat) chose its cut and starting positions, from which r²SCAN relaxed it, with its middle held. A reconstruction may have been missed, and no other thickness was tried.", "The remaining notes are on the crystal's structure and ground state.", "r²SCAN puts the magnetic metals Cr, Fe and Co too low in energy beside many of their compounds, so one that has been made can seem unstable, most of all where that element is among its competing phases."], "structure": {"cell": {"a": 5.708, "b": 3.223, "c": 6.565}, "sites": [["Mo", "4c", 0.027, 0.25, 0.174], ["Co", "4c", 0.143, 0.25, 0.5577], ["B", "4c", 0.2732, 0.25, 0.8755]], "relaxed_in": "r²SCAN", "starting_structure": "a measured one from the Crystallography Open Database", "slab": {"atoms": 24, "thickness_A": 11.4, "surface_cell": {"a": 3.22, "b": 6.56, "gamma": 90.0}}}, "values": {"mean_surface_energy_J_per_m2": 3.86, "work_function_eV": [4.49, 4.45], "mean_tensile_surface_stress_averaged_over_directions_N_per_m": 4.3, "outer_atoms_move_out_from_slab_middle_A": [{"Mo": -0.1}, {"Co": -0.08}]}, "ground_state": {"method": "r²SCAN", "program": "dft", "energy_above_hull_meV_per_atom": 5, "magnetic_order": "none"}, "notes_on_the_results": {"notes": ["Another cut of this face gives 4.04 J/m², as the mean of its two sides."]}, "run_times": {"this_property": ["The learned potential PET-OMat, first guess at the structure, which DFT may not use (12 atoms): 12 s on 4 vCPUs (AMD EPYC).", "The learned potential PET-OMat, screening and relaxations of candidate slabs, 3 runs (at most 112 atoms): from 47 s (1 face) to 2.2 min (13 faces) on 16 vCPUs, summing to 3.9 min.", "r²SCAN relaxation in a fixed cell (60 atoms, 30 k-points, cell with vacuum, 6 steps): 5 s on one H100 GPU.", "r²SCAN relaxation in a fixed cell (24 atoms, 84 k-points, cell with vacuum, 5 steps): 20 s on 16 vCPUs (AMD EPYC).", "r²SCAN single point (60 atoms, 63 k-points, cell with vacuum): 4 s on one H100 GPU.", "r²SCAN single point, 2 runs (12 atoms): 35 s (1,700 k-points) and 4.6 min (1,953 k-points) on 4 vCPUs.", "r²SCAN single point (24 atoms, 170 k-points, cell with vacuum): 29 s on 16 vCPUs (AMD EPYC).", "r²SCAN relaxation in a fixed cell, 2 runs (cell with vacuum, 6 steps): 39 s (24 atoms, 72 k-points) and 90 s (48 atoms, 36 k-points) on 16 vCPUs (AMD EPYC).", "r²SCAN single point, 4 runs: from 16 s (12 atoms, 1,836 k-points) to 90 s (48 atoms, 85 k-points, cell with vacuum) on 16 vCPUs (AMD EPYC), summing to 2.9 min.", "Together these used 3.0 vCPU-hours and 8 s of an H100.", "These runs were for 4 cuts of its faces together."]}}